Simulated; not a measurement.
{"formula": "SrAgScTe3", "space_group": "Cmcm", "property": "relaxed structure and formation energy", "method": {"name": "r²SCAN+rVV10", "program": "dft"}, "notes": ["A learned potential took the relaxation's first steps, and DFT finished it. No distortion of lower symmetry was looked for, except any that an order of spins or orbitals brings, so the crystal may be unstable against one.", "The values with spin–orbit coupling rest on a further run, with no atom moved. All the others leave it out.", "The hull is built from a list of measured and predicted phases of these elements, in the same method. Most of those were relaxed by a learned potential and then loosely by DFT, which in a few left the potential's cell as it was.", "In our tests the cohesive energies of 22 transition metals missed by 0.4 eV per atom on average, and a compound carries its elements' errors in proportion.", "A label such as Te1 counts that element's sites, in the structure's order.", "r²SCAN+rVV10 puts Cu's and Ag's filled d levels too high, so such a compound's gap is typically 0.6 to 1.1 eV too narrow, and can close.", "With spin–orbit coupling a gap in r²SCAN+rVV10 is usually too narrow, so it needn't be nearer the real one than the gap without."], "caution": "Some of these results are doubtful; see the notes after them.", "values": {"formation_energy_eV_per_atom": -1.281, "energy_above_hull_meV_per_atom": 36, "cohesive_energy_eV_per_atom": 4.09, "band_gap_eV": 0.66, "gap_is_direct": false, "least_direct_gap_eV": 0.84, "density_g_per_cm3": 5.99, "volume_Å3_per_atom": 28.8, "magnetic_order": "none", "formation_energy_with_spin_orbit_eV_per_atom": -1.273, "band_gap_with_spin_orbit_eV": 0.45, "least_direct_gap_with_spin_orbit_eV": 0.63, "dimensions_of_bonding": 3, "is_polar": false, "nearest_neighbours_Å": {"Ag–Te": 2.74, "Sc–Te": 2.99, "Sr–Te": 3.33}, "neighbours": {"Ag": "4 Te (2 at 2.74 and 2 at 2.76 Å) and 4 Sc at 3.54 Å [AgTe₄ tetrahedron, angles 103 to 112°]", "Sr": "8 Te (2 at 3.33, 4 at 3.44 and 2 at 3.73 Å) and 2 Ag at 3.67 Å", "Sc": "6 Te (4 at 2.99 and 2 at 3.04 Å) and 4 Ag at 3.54 Å [ScTe₆ octahedron, angles 83 to 97°]", "Te1": "2 Ag at 2.76 Å (103° apart), 2 Sc at 3.04 Å and 2 Sr at 3.33 Å", "Te2": "1 Ag at 2.74 Å, 2 Sc at 2.99 Å and 3 Sr (2 at 3.44 and 1 at 3.73 Å)"}, "lowest_mixture_of_other_formulas": [{"formula": "SrSc2Te4", "space_group": "Pnma", "share_of_atoms": 0.583, "formation_energy_eV_per_atom": -1.62, "structure_is_from": "the Materials Project"}, {"formula": "Ag2Te", "space_group": "P2_1/c", "share_of_atoms": 0.25, "formation_energy_eV_per_atom": -0.081, "structure_is_from": "the Materials Project"}, {"formula": "SrTe", "space_group": "Fm-3m", "share_of_atoms": 0.167, "formation_energy_eV_per_atom": -2.04, "structure_is_from": "the Materials Project"}], "energy_above_that_mixture_meV_per_atom": 24}, "structure": {"cell": {"a": 4.32, "b": 14.438, "c": 11.081}, "sites": [["Ag", "4c", 0, 0.4674, 0.25], ["Sr", "4c", 0, 0.7619, 0.25], ["Sc", "4a", 0, 0, 0], ["Te", "4c", 0, 0.0862, 0.25], ["Te", "8f", 0, 0.3611, 0.0456]], "relaxed_in": "r²SCAN+rVV10", "before_relaxation": {"source": "a calculated one from the Alexandria database", "space_group": "Cmcm", "cell": {"a": 4.348, "b": 14.577, "c": 11.174}, "sites": [["Ag", "4c", 0, 0.4677, 0.25], ["Sr", "4c", 0, 0.7637, 0.25], ["Sc", "4a", 0, 0, 0], ["Te", "4c", 0, 0.0871, 0.25], ["Te", "8f", 0, 0.3615, 0.0449]]}}, "notes_on_the_results": {"notes": ["With a gap as narrow as this crystal's, r²SCAN+rVV10 can put the wrong valley lowest, as it does in Ge.", "Through its 4 Te, Ag shares edges with 3 Sr and 4 Sc, and corners with 2 Ag (Ag–Te–Ag 103°) and 4 Sr. Through its 8 Te, Sr shares faces with 2 Sr, edges with 3 Ag, 4 Sr and 6 Sc, and corners with 4 Ag and 4 Sc. Through its 6 Te, Sc shares edges with 4 Ag, 6 Sr and 2 Sc, and corners with 4 Sr and 2 Sc (Sc–Te–Sc 132°).", "The formation energy is relative to fcc Ag, fcc Sr (ferromagnetic in r²SCAN+rVV10, unlike the real metal; the moments lower that metal by about 8 meV per Sr atom), hcp Sc (ferromagnetic in r²SCAN+rVV10, unlike the real metal; the moments lower that metal by about 40 meV per Sc atom) and trigonal Te.", "The crystal lies 36 meV per atom above another structure of this formula, one from OQMD in space group Pnma. That structure has a formation energy of −1.317 eV per atom and 29.0 Å³ per atom, and is listed with 24 atoms in its primitive cell. On its own mesh of k-points, that structure's gap is 0.7 eV in r²SCAN+rVV10 (a full calculation, which looks between those k-points, may find it up to 1 eV narrower, or closed).", "No moments survive from a start with parallel spins.", "The band gap is indirect, from Γ to the zone-boundary point k = (0, 1, 0). The least direct gap lies at Γ. Here k is in the reciprocal axes of the conventional cell."], "on_the_method": {"known_error": "On compounds with a large volume per atom in our tests, it missed measured formation enthalpies by 0.06 eV per atom and volumes by 1.7% on average. Its competing phases and elements may have used any of our builds. Put on one zero, their energies agreed within 0.13 meV per atom in nine of ten, but about one magnetic run in fifty ended in another state."}}, "run_times": {"relaxation_and_ground_state": ["The learned potential PET-MAD, first guess at the structure, which DFT may not use (12 atoms): 8 s on 4 vCPUs (AMD EPYC).", "r²SCAN+rVV10 single point, 3 runs (12 atoms): from 14 s (24 k-points, spin-polarised) to 17 s (120 k-points) on 4 vCPUs (Intel Xeon), summing to 45 s.", "r²SCAN+rVV10 single point (12 atoms, 160 k-points): 12 s on 16 vCPUs (Intel Xeon).", "r²SCAN+rVV10 relaxation (12 atoms, 81 k-points, 6 steps): 10 s on 16 vCPUs (Intel Xeon).", "r²SCAN+rVV10 single point with band energies (12 atoms, 80 k-points, bands at 99 k-points): 14 s on 16 vCPUs (Intel Xeon).", "r²SCAN+rVV10 single point with band energies (12 atoms, 80 k-points, bands at 8 k-points): 16 s on 4 vCPUs (Intel Xeon).", "r²SCAN+rVV10+SOC single point with band energies, 2 runs (12 atoms, 48 k-points): 17 s (bands at 11 k-points) and 27 s (with a search for the band edges over many further k-points) on 16 vCPUs (Intel Xeon).", "Together these used 26 vCPU-minutes."]}}